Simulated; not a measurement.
{"formula": "Ag2MnSiSe4", "space_group": "Pmn2_1", "property": "altermagnetism and spin splitting", "method": {"name": "r²SCAN+rVV10", "program": "dft", "known_error": "Its classing of a given order agreed with a second analysis for all 137 antiferromagnets in our tests, so it is as sure as the calculated order and structure."}, "notes": ["In the calculated order, spins are opposed in half of the Mn–Mn pairs at 5.62 Å and in all at 6.80 Å. The real crystal's pattern can be another.", "The remaining notes are on the crystal's structure and ground state.", "Without a U, the gap in r²SCAN+rVV10 of a compound with moments on an open d shell can be several times too narrow.", "r²SCAN+rVV10 can choose the wrong magnetic order, or give one to a crystal that really has none."], "values": {"is_altermagnet": false, "largest_spin_moment_within_a_sphere_μB": 4.26, "best_other_order_less_best_altermagnet_meV_per_magnetic_atom": -4.5}, "structure": {"cell": {"a": 7.882, "b": 7.256, "c": 6.802}, "sites": [["Ag", "4b", 0.2633, 0.1854, 0], ["Mn", "2a", 0, 0.6453, 0.0345], ["Si", "2a", 0, 0.3249, 0.524], ["Se", "2a", 0, 0.3326, 0.1891], ["Se", "2a", 0, 0.61, 0.6617], ["Se", "4b", 0.2364, 0.1645, 0.6206]], "relaxed_in": "r²SCAN+rVV10", "starting_structure": "a calculated one from the Materials Project"}, "ground_state": {"method": "r²SCAN+rVV10", "program": "dft", "energy_above_hull_meV_per_atom": 25, "magnetic_order": "antiferromagnetic"}, "notes_on_the_results": {"notes": ["It isn't an altermagnet, since a translation takes one spin's atoms to the other's, which makes the two spins' bands the same at every k-point. Of the orders that were searched, the best altermagnet lies 4.5 meV per Mn higher. That compares the best order of each sort on the structure and k-points of the search's rougher runs, and so leaves out what each gains by relaxing."]}}